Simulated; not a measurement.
{"formula": "Li2La2Ge3", "space_group": "Cmcm", "property": "Seebeck coefficient against doping and temperature", "of": {"carriers": "electrons"}, "method": {"name": "Boltzmann equation at a constant relaxation time, on HSE06's bands with spin–orbit coupling, as our own script fitted them to its levels and r²SCAN's", "program": "The DFT code and BoltzTraP2 26.3.1", "known_error": "In our tests on five undoped semimetals at 300 K, it had the wrong sign in two, and missed the measured coefficients by 8 to 79 μV/K, while it gave another, Fe₂VAl, a false gap of about 1 eV. In later tests with the DFT code on ScAs and WSi₂, whose bands overlap by over 1 eV, it had the right signs, and missed their small coefficients by up to 7 μV/K. Our only test on a doped crystal whose bands overlap by over 0.1 eV in r²SCAN was Cu₃SbSe₄, which is really a semiconductor, and there it missed measured coefficients by up to 370 μV/K."}, "notes": ["BoltzTraP2 interpolated the bands from 650 k-points that symmetry leaves distinct, and misses further points near the edges by about 14 meV.", "Each mass is that of one parabolic band with as many electrons and the same conductivity or Seebeck coefficient. Those are of the electrons alone, and count the undoped crystal's own among them.", "The values without an axis are for grains of all orientations side by side.", "While one sign of carrier conducts, the coefficient depends on how the relaxation time changes with energy, and not on its length. The second set of values has scattering in proportion to the density of states, which in doped crystals missed measurements by more, nearly always falling short, and sometimes had the wrong sign. Among undoped semimetals it had the measured sign in CoSi, NbP, NbAs, TaAs and ScAs, but on r²SCAN's bands not in Fe₂VAl.", "Doping only moves the Fermi level in the static crystal's bands, which is crude at 10²¹ per cm³. Phonon drag and polarons are left out, and whether the crystal can be so doped or so heated isn't calculated."], "caution": "Some of these results are doubtful; see the notes after them.", "values": {"seebeck_coefficient_microvolt_per_K": null}, "structure": {"cell": {"a": 4.548, "b": 19.033, "c": 7.036}, "sites": [["Li", "8f", 0, 0.1896, 0.0616], ["La", "4c", 0, 0.3399, 0.25], ["La", "4c", 0, 0.5523, 0.25], ["Ge", "4c", 0, 0.72, 0.25], ["Ge", "8f", 0, 0.0604, 0.5709]], "relaxed_in": "r²SCAN", "starting_structure": "a measured one from the Crystallography Open Database"}, "ground_state": {"method": "r²SCAN", "program": "dft", "energy_above_hull_meV_per_atom": 0, "magnetic_order": "none"}, "notes_on_the_results": {"notes": ["The interpolation misses further points near the edges by about 14 meV, which is more than our check allows. So the figures are only a guide, and aren't counted as this crystal's values.", "The bands are r²SCAN's, corrected by a fit to HSE06's own levels at 54 k-points. Near the edges the fit misses a point that is left out of it by about 13 meV, on average.", "The bands have an overlap of 0.41 eV, against an overlap of 0.34 eV in r²SCAN with spin–orbit coupling. A narrow gap or an overlap can change much with the method, and these results with it. HSE06 places f bands only roughly, so these results would be unreliable if the narrow f bands of La lay near a band edge, which this calculation doesn't tell.", "Within 0.3 eV of their bottom, the conduction bands have minima at a point near k = (0.11, 0.94, 0.48) (2 valleys, shared by 2 bands), at a point near k = (0, 0.12, 0.45) (2 valleys, 0.08 eV higher) and at a point near k = (0.07, 1, 0.15) (4 valleys, 0.09 eV higher). Here k is in the reciprocal axes of the conventional cell. Valleys with a barrier of under 15 meV between them count as one.", "If the real crystal has a gap, even HSE06 may leave it too narrow or closed, since the structure was relaxed without one, which can move the bonds that set it.", "The undoped crystal's own electrons and holes change the coefficient by 10 μV/K or more up to 10²⁰ per cm³ at 300 K, up to 10²¹ at 600 K and up to 10²¹ at 900 K, and the second set's often at heavier doping and lower temperature too. Those values hang on the overlap, and on giving electrons and holes the same relaxation time.", "The undoped values hang on the overlap, and the coefficient above all on the assumption that electrons and holes have the same relaxation time. At 300, 600 and 900 K the two sets disagree even in its sign, so the bands alone don't settle it.", "The highest power factor is sought among the dopings of 10¹⁷ to 10²¹ per cm³ that give the coefficient the carriers' own sign, and leave the Fermi level within 0.5 eV of the overlap. At 900 K it is still rising at one of those limits. At 300, 600 and 900 K its coefficient is under 100 μV/K in size, so the carriers' own conduction of heat would leave a poor thermoelectric."]}, "run_times": {"this_property": ["r²SCAN+SOC single point with band energies, 12 runs (14 atoms, 162 k-points): from 21 s (bands at 12 k-points) to 67 s (bands at 85 k-points) on 16 vCPUs (AMD EPYC), summing to 10 min.", "Gaussian-process model of a hybrid's correction to the bands, 4 runs: 2 to 3 s each on 4 vCPUs (Intel Xeon), summing to 9 s.", "HSE06+SOC single point with band energies, 7 runs (14 atoms, 36 k-points, bands at 6 k-points, light settings): 96 s to 2.2 min each on 32 vCPUs (AMD EPYC), summing to 12 min.", "BoltzTraP2, band interpolation and Boltzmann transport (14 atoms, 11 bands, 650 irreducible k-points): 12 s on 4 vCPUs (Intel Xeon).", "BoltzTraP2, band interpolation and search for valleys (14 atoms, 11 bands, 650 irreducible k-points): 10 s on 4 vCPUs (Intel Xeon).", "Together these used 9.4 vCPU-hours."]}}